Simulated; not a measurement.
{"formula": "Hf2Pt3Ag", "space_group": "P4mm", "property": "optical response and colour of a metal", "method": {"name": "r²SCAN", "program": "dft", "known_error": "In our tests on 21 metals, its reflectance near 633 nm missed the measured one by 4 percentage points in the median, but by 19 to 28 in copper, TiN and AuAl₂, and in an earlier test by 38 in VN."}, "notes": ["The spectrum is that of independent particles, without local fields or spin–orbit coupling. The free electrons' damping isn't calculated, but taken as 0.1 eV. The transitions between bands are smeared by 0.1 eV, and their lifetimes, which would smooth peaks and dips, are left out.", "A reflectance is a flat surface's at normal incidence, and the colour is that of its mirror reflection in daylight. They and ε are means over polarisations. The film is free-standing and has that mean ε, and the sunlight is AM1.5G. The sphere is far smaller than the wavelength, and a value for a range is a mean over photon energy. The dip is the lowest clear local minimum from 390 to 750 nm, and its place is only rough.", "The lowest plasmon is taken as the first energy at which ε₁ rises through zero with an ε₂ under 2, or under 5 if that zero is sharp. The strongest peak of energy loss can lie far higher. Over 8 eV ε₁ often grazes zero, so the plasmon can be many eV wide, and another zero could have counted. Its energy hasn't been tested against measurement."], "values": {"unscreened_plasma_energy_of_free_electrons_eV": 4.67, "least_unscreened_plasma_energy_over_polarisations_eV": 4.01, "polarisation_of_plasmon_and_onset": "across c", "lowest_plasmon_eV": 11.69, "interband_onset_eV": null, "reflectance_percent": {"450 nm": 43, "550 nm": 39, "633 nm": 33, "650 nm": 32}, "permittivity_at_633_nm": {"ε1": 8.5, "ε2": 7.4}, "dip_in_reflectance": {"wavelength_nm": 650, "reflectance_percent": 32}, "interband_ε2": {"0.5 eV": 17, "0.75 eV": 11, "1 eV": 15, "1.25 eV": 18, "1.5 eV": 12, "2 eV": 7.2, "3 eV": 16, "5 eV": 16}, "colour_CIELAB": {"L*": 68, "a*": -3, "b*": -5, "C*": 6}, "sunlight_absorbed_by_an_opaque_piece_percent": 53, "daylight_through_a_10_nm_film_percent": 37, "width_of_hyperbolic_range_eV": 0.0, "absorption_of_a_small_sphere_in_water_um2_per_um3": {"400 to 700 nm": 9.2, "700 to 1350 nm": 8.7}, "mean_interband_ε2_from_800_to_2500_nm": 14}, "structure": {"cell": {"a": 3.475, "c": 8.661}, "sites": [["Hf", "1a", 0, 0, 0], ["Hf", "1b", 0.5, 0.5, 0.4792], ["Pt", "1a", 0, 0, 0.3251], ["Pt", "1a", 0, 0, 0.6489], ["Pt", "1b", 0.5, 0.5, 0.1387], ["Ag", "1b", 0.5, 0.5, 0.8142]], "relaxed_in": "r²SCAN", "starting_structure": "a calculated one from the Open Quantum Materials Database"}, "ground_state": {"method": "r²SCAN", "program": "dft", "energy_above_hull_meV_per_atom": 44, "magnetic_order": "none"}, "notes_on_the_results": {"notes": ["The free electrons' plasma energy is 4.67 eV (5.0 across c and 4.0 along c). The plasmon is given for light polarised across c, where the crystal conducts best. That polarisation's ε₁ first rises through zero at 0.95 eV, but with an ε₂ of 17 that is too damped to count as a plasmon. The lowest zero that is sharp, or has little loss, is the plasmon at 11.69 eV.", "Up to 8 eV, the mean ε₂ of the transitions between bands has local peaks of 18 at 1.2 eV and 18 at 4.1 eV. For light polarised across c, the ε₂ of the transitions between bands is already over 1 at 0.3 eV, the lowest energy that is looked at, so no onset is given. A clear window, in which it stays under 1 just above the plasmon, is looked for only where the plasmon lies under 5 eV.", "At 633 nm, depending on the polarisation, it reflects 31% across c and 36% along c, a contrast of 5 points.", "Between 0.5 and 5 eV, a small sphere of it in water absorbs with its most prominent peak at 1.68 eV, where its cross-section for each volume is 13 μm² per μm³ and ε is −0.42 + 9.4i for the polarisation that absorbs most. By 5 eV that cross-section has risen further, to 33. The sphere's plasmon needs ε₁ near −3.5 and a small ε₂.", "From 1.28 eV to 1.69 eV, ε₁ is negative for one polarisation and positive for another, and that is the widest of several such stretches. But to count as hyperbolic it has to be larger in size than ε₂ in both, and no such range is 0.05 eV wide. Within that stretch it comes nearest at 1.52 eV, where ε is −5.3 + 15i across c and 7.1 + 6.5i along c."]}, "run_times": {"this_property": ["r²SCAN single point with independent-particle optics (6 atoms, 588 k-points, 147-point k-mesh for the optics, 121 bands, k·p interpolation between the k-points): 56 s on 4 vCPUs (AMD EPYC)."]}}